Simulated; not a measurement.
{"formula": "La2MnRh3P4", "space_group": "P-4m2", "property": "orbital make-up of the electronic states", "method": {"name": "r²SCAN, with Löwdin's projections of the states", "program": "our DFT code", "known_error": "In our tests on 61 crystals, our DFT code and VASP agreed within 0.05 eV on a centre and 1 point on a share nine times in ten, but another choice of orbitals often changes a share by 10 to 60% of itself, and typically moves a centre by 0.1 eV, or by 0.3 for an early metal's d and 0.7 for a metal's p."}, "notes": ["Our DFT code projects the states on free atoms' orbitals, made orthogonal by Löwdin's method, and our own script averages over energy, so counts and shares are approximate.", "A shell's centre is the mean energy of the middle 80% of its filled states, over all its element's atoms, and its marks are the means around their 10% and 90% points. Its count includes its share of the bonds, so a formally empty shell has one too.", "Energies are from the Fermi level, and states are counted down to −12 eV, or −17 for La 5d and P 3p. A shell may have gaps between its marks, so its centre is a mean and needn't be a level. Weight in a distant band can pull a mark far out, and the centre too.", "Densities of states are of both spins, and are converged to about 5%, except beside narrow peaks and in dips. Those at the Fermi level are averaged over about 0.1 eV, so beside a steep edge they take in its tail.", "The rest of the states lies in shells that aren't named, such as most elements' outer s, or in no orbital, as between the atoms. Most metals' empty p shells aren't projected on, so their neighbours' counts and shares take in part of that weight.", "The d shell of La is wide enough to take in part of the neighbours' states, so its weight in the filled states and at the Fermi level can be too high.", "The f shell of La is empty in the free atom, so its count is mixed in from other states, and its weight in the filled states and at the Fermi level depends much on the projection.", "The remaining notes are on the crystal's structure and ground state.", "A non-collinear magnetic order, of which none was calculated, may be lower.", "r²SCAN can give a metal moments that are too large, or that the real one lacks, and can choose the wrong order."], "caution": "The crystal's structure or ground state is in some doubt; see the notes after the results.", "values": {"filled_shells": {"La 5d": {"electrons_per_atom": 2.3, "centre_eV": -3.11, "lower_mark_eV": null, "upper_mark_eV": -0.6}, "La 4f": {"electrons_per_atom": 0.2, "centre_eV": -2.04, "lower_mark_eV": -5.9, "upper_mark_eV": -0.3}, "Mn 3d": {"electrons_per_atom": 5.6, "centre_eV": -3.11, "lower_mark_eV": -4.9, "upper_mark_eV": -1.1}, "Rh 4d": {"electrons_per_atom": 8.3, "centre_eV": -3.15, "lower_mark_eV": -5.8, "upper_mark_eV": -1.1}, "P 3p": {"electrons_per_atom": 3.6, "centre_eV": -4.21, "lower_mark_eV": -6.4, "upper_mark_eV": -1.1}}, "states_at_the_fermi_level_per_eV_per_atom": 0.36, "mean_states_per_eV_per_atom_in_ranges_from_the_fermi_level": {"−1.5 to 0 eV": 0.6, "−0.3 to 0 eV": 0.37, "0 to 0.3 eV": 0.35, "0 to 1.5 eV": 0.41}, "shares_at_the_fermi_level_percent": {"Rh 4d": 32, "P 3p": 24, "La 5d": 18, "Mn 3d": 12, "La 4f": 4, "the rest": 10}, "states_at_the_fermi_level_per_eV_per_atom_of_its_element": {"La 5d": 0.32, "La 4f": 0.074, "Mn 3d": 0.44, "Rh 4d": 0.38, "P 3p": 0.22}}, "structure": {"cell": {"a": 4.216, "c": 9.711}, "sites": [["La", "2g", 0, 0.5, 0.2606], ["Mn", "1a", 0, 0, 0], ["Rh", "1b", 0.5, 0.5, 0], ["Rh", "2g", 0, 0.5, 0.6072], ["P", "1c", 0.5, 0.5, 0.5], ["P", "1d", 0, 0, 0.5], ["P", "2g", 0, 0.5, 0.8625]], "relaxed_in": "r²SCAN", "starting_structure": "a calculated one from the Alexandria database"}, "ground_state": {"method": "r²SCAN", "program": "our DFT code", "energy_above_hull_meV_per_atom": 18, "magnetic_order": "antiferromagnetic"}, "notes_on_the_results": {"notes": ["Part of La 5d lies far down, among the s bands, which pull its lower mark down to −9.4 eV, so that isn't given as a value.", "Within 1.5 eV of the Fermi level the density of states, per eV and atom and averaged over about 0.1 eV, is highest (0.79) at −0.95 eV. Within 1.5 eV of the Fermi level it is lowest (0.32) at +0.15 eV.", "The remaining notes are on the crystal's structure and ground state.", "In its magnetic order, a distortion shifts atoms by up to 0.02 Å, which is averaged out in the structure that is given."]}, "run_times": {"this_property": ["Our DFT code, r²SCAN single point with density of states (40 atoms, 100 k-points, 567-point k-mesh for the density of states, spin-polarised): 13 min on 16 vCPUs (Intel Xeon)."]}}